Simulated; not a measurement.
{"formula": "Rb4Ca3H10", "space_group": "I4/mmm", "property": "band gap", "method": {"name": "HSE06, without phonons or spin–orbit coupling, but for the values that name the coupling", "program": "dft", "known_error": "In our tests on crystals other than halides to which it gave 4 to 6 eV, HSE06 missed 14 measured band gaps by 0.4 eV on average, nearly always too narrow, and 28 edges of absorption by as much, either way."}, "notes": ["HSE06's band edges were sought on its k-mesh, at points where the ground state's bands lie at or near their edges, and where its own levels pointed to a narrower gap. So a place that symmetry doesn't fix is usually taken from those bands, and is only rough.", "Coordinates of k are in the reciprocal axes of the conventional cell."], "structure": {"cell": {"a": 4.504, "c": 32.804}, "sites": [["Rb", "4e", 0, 0, 0.2963], ["Rb", "4e", 0, 0, 0.4314], ["Ca", "2a", 0, 0, 0], ["Ca", "4e", 0, 0, 0.1381], ["H", "4c", 0, 0.5, 0], ["H", "4e", 0, 0, 0.069], ["H", "4e", 0, 0, 0.2079], ["H", "8g", 0, 0.5, 0.1376]], "relaxed_in": "r²SCAN", "starting_structure": "a calculated one from the Alexandria database"}, "values": {"band_gap_eV": 4.3, "gap_type": "direct", "valence_top_at": "near k = (0.48, 0, 0)", "conduction_bottom_at": "near k = (0.48, 0, 0)", "least_direct_gap_eV": 4.3, "band_gap_with_spin_orbit_eV": 4.3}, "ground_state": {"method": "r²SCAN", "program": "dft", "energy_above_hull_meV_per_atom": 7, "band_gap_eV": 3.65, "magnetic_order": "none"}, "notes_on_the_results": {"notes": ["The conduction bands are as low at the zone-boundary point k = (0.5, 0, 0.5), to within 0.01 eV.", "Spin–orbit coupling doesn't change the gap in r²SCAN on this structure, and so is taken not to change HSE06's."]}, "run_times": {"this_property": ["HSE06 single point with band energies (17 atoms, 25 k-points, bands at 6 k-points): 25 s on 16 vCPUs (Intel Xeon).", "r²SCAN+SOC single point with band energies (17 atoms, 25 k-points, with a search for the band edges over many further k-points): 13 s on 16 vCPUs (Intel Xeon).", "Together these used 10 vCPU-minutes.", "Of these, the runs added for a study of the band edges with spin–orbit coupling (methods run: r²SCAN+SOC) used 3.5 vCPU-minutes.", "A calculation may also rest on runs that weren't added for it."]}}